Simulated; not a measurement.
{"formula": "Tm10Mn13C18", "space_group": "I-43m", "property": "orbital make-up of the electronic states", "method": {"name": "r²SCAN, with Löwdin's projections of the states", "program": "our DFT code", "known_error": "In our tests on 61 crystals, our DFT code and VASP agreed within 0.05 eV on a centre and 1 point on a share nine times in ten, but another choice of orbitals often changes a share by 10 to 60% of itself, and typically moves a centre by 0.1 eV, or by 0.3 for an early metal's d and 0.7 for a metal's p."}, "notes": ["Our DFT code projects the states on free atoms' orbitals, made orthogonal by Löwdin's method, and our own script averages over energy, so counts and shares are approximate.", "A shell's centre is the mean energy of the middle 80% of its filled states, over all its element's atoms, and its marks are the means around their 10% and 90% points. Its count includes its share of the bonds, so a formally empty shell has one too.", "Energies are from the Fermi level, and states are counted down to −12 eV, or −17 for Tm 5d and C 2p. A shell may have gaps between its marks, so its centre is a mean and needn't be a level. Weight in a distant band can pull a mark far out, and the centre too.", "Densities of states are of both spins, and are converged to about 5%, except beside narrow peaks and in dips. Those at the Fermi level are averaged over about 0.1 eV, so beside a steep edge they take in its tail.", "The rest of the states lies in shells that aren't named, such as most elements' outer s, or in no orbital, as between the atoms. Most metals' empty p shells aren't projected on, so their neighbours' counts and shares take in part of that weight.", "The d shell of Tm is wide enough to take in part of the neighbours' states, so its weight in the filled states and at the Fermi level can be too high.", "The remaining notes are on the crystal's structure and ground state.", "Tm is calculated as trivalent, with its 4f electrons held in the core, so their moment and levels are left out. Its PAW file is pslibrary's, regenerated with an added f projector that was set by agreement with VASP.", "r²SCAN can give a metal moments that are too large, or that the real one lacks, and can choose the wrong order."], "caution": "The crystal's structure or ground state is in some doubt; see the notes after the results.", "values": {"filled_shells": {"Tm 5d": {"electrons_per_atom": 2.0, "centre_eV": null, "lower_mark_eV": null, "upper_mark_eV": -0.9}, "Mn 3d": {"electrons_per_atom": 5.7, "centre_eV": -2.92, "lower_mark_eV": -5.3, "upper_mark_eV": -0.9}, "C 2p": {"electrons_per_atom": 3.3, "centre_eV": -3.99, "lower_mark_eV": -6.9, "upper_mark_eV": -1.5}}, "states_at_the_fermi_level_per_eV_per_atom": 0.28, "mean_states_per_eV_per_atom_in_ranges_from_the_fermi_level": {"−1.5 to 0 eV": 0.42, "−0.3 to 0 eV": 0.23, "0 to 0.3 eV": 0.27, "0 to 1.5 eV": 0.51}, "shares_at_the_fermi_level_percent": {"Mn 3d": 60, "C 2p": 19, "Tm 5d": 16, "the rest": 6}, "states_at_the_fermi_level_per_eV_per_atom_of_its_element": {"Tm 5d": 0.18, "Mn 3d": 0.52, "C 2p": 0.12}}, "structure": {"cell": {"a": 10.031}, "sites": [["Tm", "8c", 0.2059, 0.2059, 0.2059], ["Tm", "12d", 0.25, 0.5, 0], ["Mn", "2a", 0, 0, 0], ["Mn", "24g", 0.0786, 0.0786, 0.7385], ["C", "12e", 0.4314, 0, 0], ["C", "24g", 0.2401, 0.2401, 0.4627]], "relaxed_in": "r²SCAN", "starting_structure": "a calculated one from the Materials Project"}, "ground_state": {"method": "r²SCAN", "program": "our DFT code", "energy_above_hull_meV_per_atom": 0, "magnetic_order_without_4f_moments": "antiferromagnetic", "kind_of_order_is_decided_in_this_method": false}, "notes_on_the_results": {"notes": ["Part of Tm 5d lies far down, among the s bands, which pull its lower mark down to −10.9 eV, and can pull its centre too, which comes out at −4.02 eV, so neither is given as a value.", "Within 1.5 eV of the Fermi level the density of states, per eV and atom and averaged over about 0.1 eV, is highest (0.64) at +0.80 eV. Within 1.5 eV of the Fermi level it is lowest (0.20) at −0.20 eV.", "The remaining notes are on the crystal's structure and ground state.", "The magnetic order is undecided, since the orders that were compared may have ended in different structures or states.", "In its magnetic order, a distortion shifts atoms by up to 0.04 Å, which is averaged out in the structure that is given."]}, "run_times": {"this_property": ["Our DFT code, r²SCAN single point with density of states (82 atoms, 4×4×4 k-mesh, 7×7×7 k-mesh for the density of states, spin-polarised): 88 min on 32 vCPUs (AMD EPYC)."]}}